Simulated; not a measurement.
{"formula": "LaN", "space_group": "Fm-3m", "property": "relaxed structure and ground state", "method": {"name": "vdW-DF3-opt2", "program": "VASP 6.6.1", "in_general": "The crystal is relaxed with density functional theory in VASP, a plane-wave PAW code, using vdW-DF3-opt2, a nonlocal van der Waals functional, with spin. DFT starts from a learned potential's guess (PET-MAD or PET-OMat) where that lies near the starting structure, and from the starting structure too where the guess goes far. A few collinear magnetic orders are tried wherever a moment survives, and the relaxation keeps the starting symmetry unless such an order lowers it. All this is at 0 K, for perfectly ordered crystals, without zero-point energy, spin–orbit coupling or a Hubbard U. VASP gives the energies, forces and stresses, and our own optimiser moves the atoms and the cell, with the stress corrected for the finite cutoff."}, "structure": {"cell": {"a": 5.276}, "sites": [["La", "4a", 0, 0, 0], ["N", "4b", 0.5, 0.5, 0.5]], "relaxed_in": "vdW-DF3-opt2", "starting_structure": "a measured one from the Crystallography Open Database", "before_relaxation": {"space_group": "Fm-3m", "cell": {"a": 5.29}, "sites": [["La", "4a", 0, 0, 0], ["N", "4b", 0.5, 0.5, 0.5]]}}, "values": {"volume_Å3_per_atom": 18.36, "density_g_per_cm3": 6.92, "formation_energy_eV_per_atom": -1.486, "band_gap_eV": 0.0, "magnetic_order": "none"}, "measured": ["Measured at an unlisted temperature: a = 5.290 Å (Monatshefte für Chemie 111, 1185, 1980; COD 1537959). The relaxed volume is 0.8% smaller."], "notes_on_the_results": {"notes": ["Relaxed LaN: space group Fm-3m, 2 atoms in the primitive cell, 18.36 Å³ per atom, 6.92 g/cm³", "Neighbours: La has 6 N at 2.64 Å and 12 La at 3.73 Å [LaN₆ octahedron]. N has 6 La at 2.64 Å.", "Formation energy: −1.486 eV per atom, from double hcp La (space group P6_3/mmc) and N₂ molecules.", "Magnetism: no moments. No lower state came from starting with parallel spins.", "Band gap (vdW-DF3-opt2): none, as the valence and conduction bands overlap, by at least 0.12 eV. The density of states at the Fermi level, averaged over about 0.1 eV, is 0.08 per eV per atom."]}, "run_times": {"this_calculation": ["VASP, vdW-DF3-opt2 single point, 3 runs (2 atoms, light settings): from 17 s (5×5×5 k-mesh, spin-polarised) to 19 s (10×10×10 k-mesh, spin-polarised) on 16 vCPUs (Intel Xeon), summing to 54 s.", "The learned potential PET-OMat, finite-difference Hessian to precondition DFT's relaxation, 3 runs (2 atoms): 8 to 10 s each on 4 vCPUs (Intel Xeon), summing to 27 s.", "VASP, vdW-DF3-opt2 relaxation, 3 runs (2 atoms, 3 steps): from 31 s (7×7×7 k-mesh) to 60 s (11×11×11 k-mesh) on 16 vCPUs, summing to 2.3 min.", "VASP, vdW-DF3-opt2 single point with band energies (2 atoms, 11×11×11 k-mesh, bands at 467 k-points): 48 s on 16 vCPUs (Intel Xeon).", "Together these used 66 vCPU-minutes."]}}